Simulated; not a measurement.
{"formula": "La2(SeO3)3", "space_group": "P-1", "property": "band gap", "method": {"name": "HSE06, without phonons or spin–orbit coupling, but for the values that name the coupling", "program": "dft", "known_error": "In our tests on crystals other than halides to which it gave 4 to 6 eV, HSE06 missed 14 measured band gaps by 0.4 eV on average, nearly always too narrow, and 28 edges of absorption by as much, either way."}, "notes": ["HSE06's band edges were sought on its k-mesh, at points where the ground state's bands lie at or near their edges, and where its own levels pointed to a narrower gap. So a place that symmetry doesn't fix is usually taken from those bands, and is only rough.", "Coordinates of k are in the reciprocal axes of the conventional cell."], "values": {"band_gap_eV": 5.47, "gap_type": "indirect", "valence_top_at": "near k = (0.2, −0.18, 0.2)", "conduction_bottom_at": "near k = (0.18, 0.54, 0.27)", "least_direct_gap_eV": 5.5, "least_direct_gap_at": "near k = (0.17, −0.34, 0.29)", "band_gap_with_spin_orbit_eV": 5.47}, "structure": {"cell": {"a": 7.209, "b": 8.109, "c": 9.386, "alpha": 70.54, "beta": 75.76, "gamma": 63.77}, "sites": [["La", "2i", 0.1303, 0.346, 0.3241], ["La", "2i", 0.2707, 0.6929, 0.8736], ["Se", "2i", 0.0528, 0.8196, 0.2589], ["Se", "2i", 0.3056, 0.2346, 0.9651], ["Se", "2i", 0.3688, 0.7787, 0.4927], ["O", "2i", 0.032, 0.3347, 0.5963], ["O", "2i", 0.1143, 0.2076, 0.1051], ["O", "2i", 0.1456, 0.7826, 0.6146], ["O", "2i", 0.1603, 0.0309, 0.8306], ["O", "2i", 0.1879, 0.436, 0.8336], ["O", "2i", 0.1889, 0.6646, 0.1469], ["O", "2i", 0.3252, 0.0073, 0.4233], ["O", "2i", 0.3977, 0.3362, 0.055], ["O", "2i", 0.4739, 0.3078, 0.3641]], "relaxed_in": "r²SCAN", "starting_structure": "a guess, made by putting other elements into another crystal's structure, and relaxing or resizing it with learned potentials"}, "ground_state": {"method": "r²SCAN", "program": "dft", "energy_above_hull_meV_per_atom": 8, "band_gap_eV": 4.48, "magnetic_order": "none"}, "notes_on_the_results": {"notes": ["At their nearest, the two edges' k-points lie 0.27 Å⁻¹ apart.", "Spin–orbit coupling doesn't change the gap in r²SCAN on this structure, and so is taken not to change HSE06's.", "The remaining notes are on the crystal's structure and ground state.", "The crystal lies 8 meV per atom above another structure of this formula, a measured one (COD 2010987) in space group Pnma."]}, "run_times": {"this_property": ["HSE06 single point with band energies (28 atoms, 18 k-points, bands at 9 k-points): 44 s on 16 vCPUs (AMD EPYC).", "r²SCAN+SOC single point with band energies (28 atoms, 24 k-points, with a search for the band edges over many further k-points): 42 s on 16 vCPUs (AMD EPYC).", "Together these used 23 vCPU-minutes.", "Of these, the runs added for a study of the band edges with spin–orbit coupling (methods run: r²SCAN+SOC) used 11 vCPU-minutes.", "A calculation may also rest on runs that weren't added for it."]}}